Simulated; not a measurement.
{"formula": "KAgHgBr4", "space_group": "P2_1/m", "property": "electric field gradients and quadrupole couplings", "method": {"name": "r²SCAN+rVV10", "program": "dft", "known_error": "These runs use's own PAW data, which differ from the ground state's."}, "notes": ["The gradients are for atoms at rest. Vzz is the tensor's principal value of largest size. A coupling is the size of eQVzz/h, for the isotope's tabulated quadrupole moment Q (Stone, IAEA, INDC(NDS)-0833, 2021). A site's number counts its element's sites in the structure's order.", "Spin–orbit coupling is left out, which can move the gradients at and beside Hg. In our tests it moved some heavy elements' by next to nothing, and Bi's in Bi₂Se₃ by over half.", "We haven't compared a gradient at Hg with measurement, so the known error doesn't cover it.", "The remaining notes are on the crystal's structure and ground state.", "r²SCAN+rVV10 puts Cu's and Ag's filled d levels too high, so such a compound's gap is typically 1 to 2 eV too narrow, and can close."], "caution": "Some of these results are doubtful; see the notes after them.", "values": {"sites": {"K": {"Vzz_1e21_V_per_m2": -0.7, "asymmetry": 0.01, "isotope": "39K", "quadrupole_coupling_size_MHz": 1.01, "highest_NQR_line_MHz": 0.507}, "Ag": {"Vzz_1e21_V_per_m2": -3.47, "asymmetry": 0.64}, "Hg": {"Vzz_1e21_V_per_m2": -21.0, "asymmetry": 0.94, "Vzz_axis": "towards a neighbouring Br", "isotope": "201Hg", "quadrupole_coupling_size_MHz": 196, "highest_NQR_line_MHz": 112}, "Br1": {"Vzz_1e21_V_per_m2": 32.8, "asymmetry": 0.7, "isotope": "79Br", "quadrupole_coupling_size_MHz": 245, "highest_NQR_line_MHz": 132}, "Br2": {"Vzz_1e21_V_per_m2": -14.2, "asymmetry": 0.81, "isotope": "79Br", "quadrupole_coupling_size_MHz": 106, "highest_NQR_line_MHz": 58.7}, "Br3": {"Vzz_1e21_V_per_m2": 22.5, "asymmetry": 0.79, "isotope": "79Br", "quadrupole_coupling_size_MHz": 168, "highest_NQR_line_MHz": 92.5}}}, "structure": {"cell": {"a": 6.846, "b": 7.347, "c": 8.623, "beta": 100.98}, "sites": [["K", "2e", 0.2093, 0.25, 0.0476], ["Ag", "2e", 0.3112, 0.25, 0.655], ["Hg", "2e", 0.7939, 0.25, 0.6226], ["Br", "2e", 0.4837, 0.25, 0.4031], ["Br", "2e", 0.6278, 0.25, 0.9025], ["Br", "4f", 0.0535, -0.0108, 0.7249]], "relaxed_in": "r²SCAN+rVV10", "starting_structure": "a calculated one from the Alexandria database"}, "ground_state": {"method": "r²SCAN+rVV10", "program": "dft", "energy_above_hull_meV_per_atom": 56, "magnetic_order": "none"}, "notes_on_the_results": {"notes": ["Where the asymmetry is near 1, Vzz's sign and axis say little."]}, "run_times": {"this_property": ["r²SCAN+rVV10 single point with electric field gradients (14 atoms, 90 k-points): 29 s on 4 vCPUs (Intel Xeon)."]}}